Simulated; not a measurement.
{"formula": "Cu3Co4ZrO12", "space_group": "Immm", "property": "relaxed structure and formation energy", "method": {"name": "r²SCAN+U (U = 3 eV on Cu and 2.3 eV on Co)", "program": "dft", "known_error": "On oxides, oxysalts and halides of mono- and divalent Cu in our tests, each left out of the fit of its elements' energies, it missed measured formation enthalpies by 0.02 eV per atom on average. Its competing phases and elements may have used any of our builds. Put on one zero, their energies agreed within 0.13 meV per atom in nine of ten, but about one magnetic run in fifty ended in another state."}, "notes": ["A learned potential took the relaxation's first steps, and DFT finished it. No distortion of lower symmetry was looked for, except any that an order of spins or orbitals brings, so the crystal may be unstable against one.", "The hull is built from a list of measured and predicted phases of these elements, in the same method. Most of those were relaxed by a learned potential and then loosely by DFT, which in a few left the potential's cell as it was.", "The energies of the metals with a U, and of O₂, F₂ and Cl₂, each have a shift that is fitted to measured formation enthalpies.", "A label such as Cu1 counts that element's sites, in the structure's order.", "Our list of phases has no other structure of this formula, so none was compared.", "r²SCAN+U can choose the wrong magnetic order, or give one to a crystal that really has none.", "With a U, an order of the d orbitals can distort a crystal far more than it really does."], "caution": "Some of these results are doubtful; see the notes after them.", "structure": {"cell": {"a": 7.045, "b": 7.081, "c": 7.131}, "sites": [["Cu", "2a", 0, 0, 0], ["Cu", "2b", 0, 0.5, 0.5], ["Cu", "2c", 0.5, 0.5, 0], ["Co", "8k", 0.25, 0.25, 0.25], ["Zr", "2d", 0.5, 0, 0.5], ["O", "8l", 0, 0.3302, 0.2869], ["O", "8m", 0.2026, 0, 0.3323], ["O", "8n", 0.1732, 0.1989, 0]], "relaxed_in": "r²SCAN+U (U = 3 eV on Cu and 2.3 eV on Co)", "before_relaxation": {"source": "a calculated one from the Open Quantum Materials Database", "space_group": "Im-3", "cell": {"a": 7.176}, "sites": [["Cu", "6b", 0, 0.5, 0.5], ["Co", "8c", 0.25, 0.25, 0.25], ["Zr", "2a", 0, 0, 0], ["O", "24g", 0, 0.1703, 0.2952]]}}, "values": {"formation_energy_eV_per_atom": -1.337, "energy_above_hull_meV_per_atom": 94, "band_gap_eV": 0.0, "states_at_fermi_level_per_eV_per_atom": 0.07, "unenhanced_sommerfeld_coefficient_mJ_per_K2_per_mol_of_atoms": 0.18, "density_g_per_cm3": 6.62, "volume_Å3_per_atom": 8.89, "magnetic_order": "ferromagnetic", "kind_of_order_is_decided_in_this_method": true, "net_moment_μB_per_formula_unit": 1.0, "dimensions_of_bonding": 3, "is_polar": false, "nearest_neighbours_Å": {"Cu–O": 1.86, "Co–O": 1.87, "Zr–O": 2.37}, "neighbours": {"Cu1 and Cu3": "4 O at 1.86 Å [CuO₄ square, angles 80 to 100°]", "Cu2": "8 O (4 at 1.94 and 4 at 2.70 Å) [CuO₄ square, angles 77 to 103°; 4 more O at 3.16 Å]", "Co": "6 O (2 at 1.87, 2 at 1.89 and 2 at 1.90 Å) [CoO₆ octahedron, angles 85 to 95°]", "Zr": "12 O (4 at 2.37, 4 at 2.41 and 4 at 2.46 Å) [ZrO₁₂ icosahedron]", "O1 and O2": "2 Co at 1.87 to 1.89 Å, 1 Cu at 1.86 to 1.94 Å and 1 Zr at 2.37 to 2.41 Å", "O3": "2 Cu at 1.86 and 2.70 Å, 2 Co at 1.90 Å and 1 Zr at 2.46 Å"}, "shortest_distances_of_other_pairs_Å": {"Cu–Co": 3.07, "Co–Zr": 3.07, "Cu–Cu": 3.52, "Cu–Zr": 3.52, "Co–Co": 3.52}, "lowest_mixture_of_other_formulas": [{"formula": "Co3O4", "space_group": "Fd-3m", "share_of_atoms": 0.467, "formation_energy_eV_per_atom": -1.309, "structure_is_from": "the Materials Project"}, {"formula": "CuO", "space_group": "C2/c", "share_of_atoms": 0.3, "formation_energy_eV_per_atom": -0.813, "structure_is_from": "the Materials Project"}, {"formula": "ZrO2", "space_group": "P2_1/c", "share_of_atoms": 0.15, "formation_energy_eV_per_atom": -3.841, "structure_is_from": "the Materials Project"}, {"formula": "O2", "share_of_atoms": 0.083}], "energy_above_that_mixture_meV_per_atom": 94}, "notes_on_the_results": {"notes": ["The states at the Fermi level are averaged over about 0.1 eV. Its bands overlap so little that this average may be what gives it most of them, so they and the Sommerfeld coefficient are only rough.", "The crystal's relaxation began in space group Im-3 with 20 atoms in the primitive cell, and didn't keep that symmetry.", "Through its 4 O, Cu1 shares edges with 2 Cu and 2 Zr, and corners with 8 Co. Through its 8 O, Cu2 shares edges with 2 Cu, 8 Co and 2 Zr, and corners with 4 Zr. Through its 4 O, Cu3 shares edges with 2 Zr, and corners with 8 Co. Through its 6 O, Co shares faces with 2 Zr, edges with 2 Cu, and corners with 4 Cu and 6 Co (Co–O–Co 138 to 141°). Through its 12 O, Zr shares faces with 8 Co, edges with 6 Cu, and corners with 4 Cu.", "The formation energy is relative to Cu's fitted energy, Co's fitted energy, ω-Zr (not its usual form) and O₂'s fitted energy.", "Occupations of the d shells' natural orbitals, out of 1 for each spin, with U = 2.3 eV on Co and 3 eV on Cu: Cu3, majority 1.00, 0.99 × 2, 0.98, 0.67 and minority 1.00, 0.99 × 2, 0.98, 0.64; Cu1, 1.00, 0.99 × 2, 0.98, 0.65 in both spins; Cu2, majority 1.00 × 2, 0.99, 0.98 × 2 and minority 1.00 × 2, 0.99, 0.98, 0.40; Co, majority 0.99, 0.98, 0.97, 0.36, 0.31 and minority 0.99, 0.98, 0.97, 0.35, 0.31.", "The electrons with a U may settle in several states, and this is the lowest that a search found in this cell. The orbitals with a U have less symmetry than the starting structure, and the atoms were free to follow.", "Any gap is under 0.05 eV, as the valence and conduction bands touch or nearly do. They are at most 0.04 eV apart.", "The crystal comes out as a metal with its U, which suits insulators: a U favours moments, and an order of charges or orbitals that would open a gap can be missed."]}, "run_times": {"relaxation_and_ground_state": ["The learned potential PET-OMat, first guess at the structure, which DFT may not use (20 atoms): 10 s on 4 vCPUs (AMD EPYC).", "r²SCAN+U single point, 17 runs (20 atoms): from 9 s (3×3×3 k-mesh, spin-polarised, light settings) to 56 s (4×4×4 k-mesh, spin-polarised) on 4 vCPUs, summing to 9.3 min.", "r²SCAN+U single point, 16 runs (spin-polarised): from 9 s to 70 s (both of those: 20 atoms, 192 k-points, light settings) on 16 vCPUs (AMD EPYC), summing to 6.6 min.", "r²SCAN+U search for the lowest filling of the orbitals, 4 runs (20 atoms, spin-polarised, light settings): from 32 s to 16 min (both of those: 16 k-points) on 4 vCPUs (Intel Xeon), summing to 42 min.", "r²SCAN+U relaxation, 7 runs (20 atoms): from 26 s (192 k-points, spin-polarised, 7 steps) to 2.2 min (6×6×6 k-mesh, spin-polarised, 14 steps) on 16 vCPUs (AMD EPYC), summing to 7.4 min.", "r²SCAN+U single point, 10 runs (20 atoms, spin-polarised, light settings): from 23 s to 40 s (both of those: 192 k-points) on 16 vCPUs (AMD EPYC), summing to 5.0 min.", "r²SCAN+U single point (40 atoms, 96 k-points, spin-polarised, light settings): 6.0 min on 32 vCPUs (AMD EPYC).", "r²SCAN+U single point, with its SCF unconverged (40 atoms, 96 k-points, spin-polarised, light settings): 11 min on 16 vCPUs (AMD EPYC).", "r²SCAN+U single point with band energies, 5 runs (20 atoms, 500 k-points, spin-polarised): from 31 s (bands at 36 k-points) to 60 s (bands at 245 k-points) on 16 vCPUs (AMD EPYC), summing to 3.9 min.", "Together these used 16 vCPU-hours."]}}